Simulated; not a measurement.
{"property": "core-level binding energies and their shifts (XPS)", "surface": "bare TiN(100)", "species": "WCl5 (tungsten pentachloride), adsorbed whole. 4 of its Cl are each bonded to 1 Ti of the surface; its W is bonded to 1 N of the surface.", "structure_from": "r²SCAN+rVV10 in our DFT code relaxed it, after a search with a learned potential. It's the lowest structure found in which the adsorbate stays whole, and its reactions, which may lead lower, weren't searched for. In that functional it lies at -5.82 eV from the clean slab and the free adsorbate.", "series": ["Core levels after adsorption of compounds of W on bare TiN(100), changing the ligands", "Core levels after adsorption of the compounds MCl5 on bare TiN(100), changing the central atom M", "Core levels after adsorption of WCl5 on the metals, nitrides and oxides that meet in selective deposition, changing the surface"], "slab": "The slab was cut from the bulk crystal, with 4 atomic layers. The lowest 2 are held at the bulk's places. Here its cell has 52 Ti, 52 N, W and 5 Cl in all, on 1.16 nm², which makes 0.86 of the added species per nm².", "definition": "A binding energy is the energy that takes one electron out of that atom's core shell, with the other electrons relaxed and the nuclei held, as in the main line of an X-ray photoelectron spectrum (XPS). It counts from the Fermi level. For a shift from a gas, the clean face's work function is added. A shift is this line less the other, so that a positive one is a higher binding energy. Its initial-state part is the change in the depth of the shell's Kohn–Sham level without a hole, and its final-state part is the rest, which is negative where the hole is better screened. Satellites, multiplets and vibrations are left out.", "method": "Plane-wave PAW DFT in VASP 6.6.1, in r²SCAN, RPBE and PBEsol, all on that one structure, with a cutoff of 450 eV, real-space projectors, Gaussian smearing of 0.15 eV, a Γ-centred 3×3 mesh, and the Coulomb kernel cut off across the vacuum. The PAW files are Ti_sv, N_GW, W_sv_GW and Cl_GW. Each energy is the difference of two self-consistent total energies, with and without the hole (ΔSCF). The hole is spherical and has no spin, and the rest of the core is frozen. The runs are spin-polarised, with a free moment. The electron goes to the Fermi level. Our own classical correction, for a charge and its mirror image with the calculated dipole, takes out the repulsion of the hole's periodic images. Where a run lost the species' moment, it was started again with a moment held at first and then freed, and the lower state is used, unless that start failed or strongly magnetised the slab. Charges are Bader's, from critic2, and count the hole's own. They're only a rough guide to a shift, since a hole makes its atom's basin swell, and the border between two atoms of one element moves easily. So a species' gain of Bader electrons overstates what the hole draws from the slab, most of all where its atom is bonded to the surface. A bond here is a distance within about 0.4 Å of the sum of two covalent radii.", "scale": "The calculation gives only differences, so each functional is made to match one measured line of each element, which no shift depends on: W 4f7/2 at 31.4 eV from the Fermi level in tungsten (as given by the X-Ray Data Booklet); Cl 2p3/2 at 207.39 eV in HCl gas (as given by Beach, 1985); Ti 2p3/2 at 453.8 eV from the Fermi level in titanium (as given by the X-Ray Data Booklet); N 1s at 405.52 eV in NH3 gas (as given by Jana and Herbert, 2023).", "known_errors": "Our lab check was on faces of metals, clean and with atoms or small molecules. r²SCAN missed 19 measured shifts of the substrate's own top atoms by 0.07 eV on average, or 20% of their mean size (RPBE by 0.06 eV and PBEsol by 0.06 eV), and by 0.1 at most, and had the right sign in 15 of the 15 of 0.2 eV or more. It missed 34 binding energies by 0.20 eV on average, or 0.05% (RPBE by 0.26 eV and PBEsol by 0.27 eV), and by 0.7 at most. In a change of those from one species or surface to another it missed by 0.29 eV, or 23% of the changes' mean size. That met our own marks. It had no case like this one, with such a species on this sort of substrate, so these values' errors may be larger. A transition metal's own line in a compound is less sure: r²SCAN missed 6 measured shifts of Ti, Cr, Fe and Co between gases by 0.45 eV on average, or 18% (HSE06 by 0.30 eV). The scale of W and Ti is set in a metallic crystal, and carries over to other materials less well. On such scales r²SCAN's binding energies of gases were off from measurements by -0.1 to +0.1 eV for Sn, -1.2 to -0.3 eV for Ti, -1.1 to -0.3 eV for Cr, +0.3 to +0.4 eV for Fe and +0.2 to +0.9 eV for Co (at most 0.3%), and no other element was tested. A distance between such a line and another element's has that error too, and shifts between like compounds should be surer. On the molecules by which we chose the PAW files, r²SCAN's shifts differed on average from those of all-electron PySCF, whose whole core relaxes, by 0.07 eV for W (1%; 4 molecules; 0.03 eV in the final-state part alone), 0.09 eV for Cl (3%; 7 molecules; 0.03 eV in the final-state part alone), 0.09 eV for Ti (3%; 3 molecules; 0.10 eV in the final-state part alone) and 0.04 eV for N (1%; 8 molecules; 0.02 eV in the final-state part alone). In tests on Al, Cu or Ru, a line moved by 0.02 eV on average and 0.07 at most with the holes twice as far apart, at the same coverage (6 holes, in PBEsol); by 0.01 eV on average and 0.02 at most with a finer k-mesh (6 holes, in PBEsol); by 0.04 eV on average and 0.14 at most with a cutoff of 600 eV and exact projectors (6 holes, in r²SCAN). At the top of a tall species the holes' distance moved one by 0.11 eV. No thicker slab of a metal was tested. No shift of a surface species from a free molecule was checked against measurements, and such a one also has the error of the face's vacuum level. The lines are for this coverage, and include the field of the species in the other cells. In three PBEsol tests outside metals, a quarter of the coverage moved a line by 0.14 to 0.37 eV, or 14 to 27% of the species' change to the vacuum level. A line also depends on its structure: bonds 0.02 Å shorter moved one molecule's Hf 4f by 0.22 eV.", "substrate": {"about": "Its own lines are of a hole in a supercell of 128 atoms of the bulk crystal, at the slab's calculated lattice. The scales' crystals have lattices of their own, so even a pure metal's line can differ a little from the one that sets its scale.", "binding_energy_eV": {"Ti 2p3/2": {"r²SCAN": 454.73, "RPBE": 454.75, "PBEsol": 454.76}, "N 1s": {"r²SCAN": 397.22, "RPBE": 397.22, "PBEsol": 397.43}}, "clean_face's_work_function_eV": {"r²SCAN": 2.71, "RPBE": 2.63, "PBEsol": 2.91}, "work_function_with_the_species_in_r²SCAN_eV": 4.89}, "lines": [{"line": "W 4f7/2", "atom": "W1", "which_is": "W in WCl5, bonded to 5 Cl, and to N of the surface", "atoms_like_it_with_itself": 1, "bond_lengths_ang": {"Cl": [2.36, 2.43, 2.43, 2.43, 2.43], "surface N": [2.15]}, "height_over_the_clean_face's_outermost_heavy_atom_ang": 2.2, "doubt": "The atom has a moment, so its measured line is split by the hole's spin, and this is only about the mean of those parts.", "binding_energy_eV": {"r²SCAN": 32.18, "RPBE": 32.11, "PBEsol": 32.1}, "shifts": [{"from": "free WF6's W bonded to 6 F", "eV": {"r²SCAN": -10.98, "RPBE": -10.44, "PBEsol": -10.18}, "initial-state_part_in_r²SCAN_eV": -6.54}], "in_r²SCAN": {"bader_charge_without_and_with_the_hole_e": [1.74, 1.31], "species'_gain_of_bader_electrons_with_the_hole": 1.24, "moment_without_and_with_the_hole_muB": [1.08, 0.0], "correction_for_the_hole's_images_already_included_eV": 0.0}}, {"line": "Cl 2p3/2", "atom": "Cl2", "which_is": "Cl in WCl5, bonded to W, and to Ti of the surface", "atoms_like_it_with_itself": 4, "bond_lengths_ang": {"W": [2.43], "surface Ti": [2.42]}, "height_over_the_clean_face's_outermost_heavy_atom_ang": 2.4, "binding_energy_eV": {"r²SCAN": 199.13, "RPBE": 199.1, "PBEsol": 199.09}, "shifts": [{"from": "free HCl's Cl bonded to H", "eV": {"r²SCAN": -5.56, "RPBE": -5.66, "PBEsol": -5.39}, "initial-state_part_in_r²SCAN_eV": -1.69}], "in_r²SCAN": {"bader_charge_without_and_with_the_hole_e": [-0.61, -0.04], "species'_gain_of_bader_electrons_with_the_hole": 0.67, "correction_for_the_hole's_images_already_included_eV": -0.01}}, {"line": "Cl 2p3/2", "atom": "Cl3", "which_is": "Cl in WCl5, bonded to W", "atoms_like_it_with_itself": 1, "bond_lengths_ang": {"W": [2.36]}, "height_over_the_clean_face's_outermost_heavy_atom_ang": 4.6, "doubt": "The hole draws much of an electron from the slab, although it lies over 4 Å above the surface. That state may be weak in a spectrum, whose main line would then lie higher.", "binding_energy_eV": {"r²SCAN": 197.67, "RPBE": 197.79, "PBEsol": 197.82}, "shifts": [{"from": "free HCl's Cl bonded to H", "eV": {"r²SCAN": -7.01, "RPBE": -6.97, "PBEsol": -6.67}, "initial-state_part_in_r²SCAN_eV": -3.36}], "in_r²SCAN": {"bader_charge_without_and_with_the_hole_e": [-0.57, 0.02], "species'_gain_of_bader_electrons_with_the_hole": 0.82, "correction_for_the_hole's_images_already_included_eV": -0.14}}, {"line": "Ti 2p3/2", "atom": "Ti4", "which_is": "surface Ti bonded to 5 N, and to Cl of the species", "atoms_like_it_with_itself": 4, "bond_lengths_ang": {"N": [2.1, 2.13, 2.13, 2.14, 2.16], "species Cl": [2.42]}, "height_over_the_clean_face's_outermost_heavy_atom_ang": 0.0, "binding_energy_eV": {"RPBE": null, "PBEsol": null}, "shifts": [{"from": "the substrate's own line", "initial-state_part_in_r²SCAN_eV": 0.36}], "in_r²SCAN": {"bader_charge_without_and_with_the_hole_e": [1.85, 1.47], "moment_without_and_with_the_hole_muB": [-0.08], "correction_for_the_hole's_images_already_included_eV": 0.0}}, {"line": "N 1s", "atom": "N5", "which_is": "surface N bonded to 5 Ti, and to W of the species", "atoms_like_it_with_itself": 1, "bond_lengths_ang": {"Ti": [2.03, 2.16, 2.16, 2.16, 2.16], "species W": [2.15]}, "height_over_the_clean_face's_outermost_heavy_atom_ang": 0.0, "binding_energy_eV": {"r²SCAN": 397.78, "RPBE": 397.79, "PBEsol": 398.0}, "shifts": [{"from": "the substrate's own line", "eV": {"r²SCAN": 0.56, "RPBE": 0.57, "PBEsol": 0.57}, "initial-state_part_in_r²SCAN_eV": 0.6}], "in_r²SCAN": {"bader_charge_without_and_with_the_hole_e": [-1.82, -1.53], "correction_for_the_hole's_images_already_included_eV": 0.0}}], "agreement_of_the_functionals": {"shifts_whose_sign_they_agree_on": 4, "shifts_whose_sign_they_disagree_on": 0, "their_mean_span": "0.36 eV, or 6% of the shifts' mean size"}, "clean_face's_top_atoms'_binding_energies_in_r²SCAN_eV": ["N bonded to 5 Ti, 0.0 Å deep: 396.83", "Ti bonded to 5 N, 0.2 Å deep: 454.80", "N bonded to 6 Ti, 2.2 Å deep: 397.44", "Ti bonded to 6 N, 2.2 Å deep: 454.55"], "structure": {"about": "In Å, with z along the outward normal. The atoms with lines are numbered, and the rest of the species and the slab's nearest atoms follow.", "cell_ang": [[10.77, 0.0, 0.0], [0.0, 10.77, 0.0], [0.0, 0.0, 21.0]], "atoms": ["W1 0.00 0.00 0.00", "Cl2 -0.47 2.37 0.23", "Cl3 0.00 0.00 2.36", "Ti4 0.42 -2.12 -2.18", "N5 0.00 0.00 -2.15", "Cl 2.37 0.47 0.23", "Cl -2.37 -0.47 0.23", "Cl 0.47 -2.37 0.23", "Ti 0.00 0.00 -4.17", "N 0.84 -4.17 -2.27", "N -1.67 -2.51 -2.26", "N 2.51 -1.67 -2.26", "N 0.41 -2.06 -4.31", "Ti -2.12 -0.42 -2.18", "Ti -0.42 2.12 -2.18", "Ti 2.12 0.42 -2.18", "Ti 2.91 -3.74 -2.36", "Ti -1.25 -4.56 -2.37", "Ti 0.83 -4.12 -4.37", "Ti 2.45 -1.64 -4.37", "N -2.06 -0.41 -4.31", "N -0.41 2.06 -4.31", "N 2.06 0.41 -4.31", "N -2.51 1.67 -2.26", "N 1.67 2.51 -2.26", "Ti -1.64 -2.45 -4.37", "N -4.17 -0.84 -2.27", "N -0.83 -6.60 -2.27", "N 4.17 0.84 -2.27"]}, "run_times": ["the ground state of a slab in VASP, in PBEsol and then RPBE and then r²SCAN (110 atoms): 4,402 s on 16 vCPUs (AMD EPYC).", "the ground state of a slab in VASP, in r²SCAN and then RPBE and then PBEsol (110 atoms): 7,743 s on 16 vCPUs (AMD EPYC).", "a core hole of a slab in VASP, in PBEsol and then RPBE and then r²SCAN, 5 runs (110 atoms): 7,093 to 12,879 s each on 16 vCPUs (AMD EPYC, Intel Xeon).", "a core hole of a slab in VASP, in r²SCAN and then RPBE and then PBEsol, 2 runs (110 atoms): 7,813 to 8,366 s each on 16 vCPUs (Intel Xeon)."]}